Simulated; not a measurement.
{"reaction": "[Ru(NH₃)₅(H₂O)]²⁺ + NH₃ ⇌ [Ru(NH₃)₆]²⁺ + H₂O", "what": "Binding of NH₃, to give Ru(II) with 6 × ammonia, at a net charge of +2", "ligand": {"name": "ammonia", "as_a_neutral_molecule": "NH₃", "SMILES_without_its_movable_protons,_and_with_its_donors_numbered": "[NH3:1]"}, "about": "An equilibrium in water at 25 °C and infinite dilution, of the sort that decides what wet etches, cleans and polishes dissolve and keep in solution. A complex here has one central atom, and is given in its lowest form found, with whatever number of bound waters that has. Ions and ligands are crossed to fill series, so many of these species would really precipitate, polymerise or react further, or form too slowly to be seen, and none of that is considered.", "series": ["Binding of NH₃, to give M(II) with 6 × ammonia, at a net charge of +2", "Binding of L, with a charge of 0, to give Ru(II) with 6 × L, at a net charge of +2", "Binding of NH₃, to give Ru(II) with n × ammonia, at a net charge of +2"], "method": {"solvent": "There are two models of the water, both inside a continuum. The fuller one gives each solute 12 explicit outer waters, beyond any that are bound to its centre. The other has no outer waters. The continuum has no hydrogen bonds, and hydrates small or highly charged ions too weakly, so without outer waters a reaction that neutralises charge is often too favourable by many powers of ten.", "structures": "The learned potential OrbMol-v2, with a cheap continuum and corrections from DFT, searched the number of bound waters, the donors, the protons' places, the shape and the conformation. The lowest forms were then relaxed in B3LYP-D4 by PySCF, in C-PCM water with SMD's radii, with def2-SVP on H to F, def2-TZVP on heavier atoms (less the main groups' f functions), and diffuse functions on N, chalcogens and halogens. They were ranked by their free energy in ωB97M-V, the main method, less 8 kJ/mol for each bound water, which is our estimate of its gain from outer waters. The lowest was given outer waters, as were any close second and any likely form with one or two more bound waters, which may last only among outer ones. The lowest of those was then taken, by that method and the potential's vibrations, or by DFT's own where those were in doubt. It's used in every method. The model with no outer waters uses the form from which that cluster was begun, which needn't be its own lowest. Except under its clusters, a species is described below as it is with no outer waters.", "outer_waters": "The learned potential searched about 250 arrangements of the outer waters on that form, and B3LYP-D4 relaxed the whole of the likeliest cluster in which the solute keeps its protons and ligands. Its vibrations are from one-sided differences of DFT's forces, less the potential's estimate of their anharmonic error. A solute X has the chemical potential of X(H₂O)₁₂, less that of (H₂O)₁₂ at a twelfth of the liquid's concentration. One minimum so stands for the liquid's many arrangements. Bound waters may come off as it relaxes, which leaves more than 12 outer ones, and those further ones are subtracted at water's own chemical potential. The solute's conformation isn't searched again among the waters, so it may keep an inner hydrogen bond that they would really open. A free ligand, or an ion with only water's ligands, usually has the mean of two or three independent searches. Any CCSD(T) value with outer waters is ωB97M-V's, plus what CCSD(T) changes in the reaction without them, in which each proton is for this counted as H₃O⁺ less H₂O. There is none if a species has another form among the waters.", "free_energies": "All methods share the terms for nuclear motion: a rigid rotor with B3LYP-D4's unscaled harmonic vibrations, from differences of its forces, with Grimme's free-rotor entropy for modes under about 100 cm⁻¹. Small imaginary wavenumbers, which waters' nearly free turns often give, count as real. The terms include the spin's multiplicity and the symmetry number, which for a complex and its clusters is that of its donors on the nearest ideal polyhedron, halved if it's chiral and its ligand isn't. A linear complex has the whole molecule's, if that is larger. Other forms, conformers and orbital degeneracy aren't counted. Solutes are at 1 mol/L, and water is the pure liquid.", "energies": "Final energies are single points by PySCF, in the def2-TZVPD basis with density fitting, in SMD's continuum of water at 25 °C, with SMD18's radii for Br and I and at least 2 Å for each metal. Elements past Kr have def2's scalar-relativistic core potentials, and there is no other relativity, no spin–orbit coupling and no counterpoise correction. The second continuum is C-PCM, with 1.2 times the van der Waals radii (1.32 Å for H, and at least 2.4 Å for metals) and no surface tensions. The values in a vacuum are on the same structures. There most ions with two or more negative charges don't bind their last electrons, which only the basis holds in. CCSD(T) is a composite estimate of its basis limit in a vacuum, with ωB97M-V's solvation energy added: Hartree–Fock in quadruple zeta, MP2's correlation extrapolated from triple and quadruple zeta (both by PySCF), and Psi4's DLPNO-CCSD(T) less its local MP2 in triple zeta, with its normal cut-offs, but for a tight one on pairs and looser ones on triples. The bases are jun-cc-pV(n+d)Z for H, B to F and Al to Cl, cc-pwCVnZ for the d block, and aug-cc-pwCVnZ less its highest diffuse shell for the heavier p block, with core potentials from Cu on. The d block's outer cores and the heavier p block's d shells are correlated, and other cores are frozen. On 14 small reactions of ours, the local approximation was 0.014 eV (0.6% of their mean size) from canonical CCSD(T) on average, and at most 0.04 eV (3%), and bound every complex a little too weakly.", "water": "With outer waters, a water molecule's chemical potential is the step from (H₂O)₁₂ to (H₂O)₁₃, by the means of about 16 searches of each. Without them, it's that of one molecule in the continuum, at 55.34 mol/L.", "properties": "Charges, spins and Wiberg's bond orders are of ωB97M-V's orbitals in SMD, in intrinsic atomic orbitals that are built on the free atoms' Hartree–Fock orbitals. The frontier levels are that calculation's too, where the lowest empty one is often a diffuse state, and the dipole is about the centre of mass.", "tests": "Of 464 species that were searched again with twice the starts, 13 came out over 14 kJ/mol lower with outer waters, which is 2.5 powers of ten in a constant, and 13 as much higher. The largest fall was 25 kJ/mol. Of 925 searches of outer waters on ions that had several, 1 ended over 25 kJ/mol above their middle one, or the lower of two. Such a stray is left out, but wouldn't be noticed in a complex with a ligand, which nearly always has only one. In 189 reactions with no outer waters, ωB97M-V/def2-QZVPPD was 2.9 kJ/mol from the main method on average (4.2% of their free energies' mean size). In 189 reactions with no outer waters, ωB97M-V by Psi4 was 0.9 kJ/mol from the main method on average (1.3% of their free energies' mean size).", "runs": "The runs below include those on rival forms, whose warnings needn't apply to the forms that are used."}, "results": [{"model": "with 12 outer waters", "equation": "[Ru(NH₃)₅(H₂O)]²⁺ + NH₃ ⇌ [Ru(NH₃)₆]²⁺ + H₂O", "known_error": "Against 553 binding constants that were measured, or follow from measured constants, ωB97M-V's values with 12 outer waters were 2.5 powers of ten off on average (50% of their mean size), with a mean error of +1.8. The other methods' average misses were: PBE0-D3(BJ) 3.3, r²SCAN-D4 2.9, CCSD(T) 2.5 (on 131). Between like-charged cases that differ only in the ion or the ligand, the 2741 changes were off by 67% of their measured mean size, and 92% of the 1754 of a power of ten or more had the right sign. Within one oxidation state, the 2708 changes were off by 67% of their measured mean size, and 92% of the 1736 of a power of ten or more had the right sign. The check of ωB97M-V, whose marks were 2 powers of ten, 50% and 85%, was missed. For the 270 with a ligand that we class, like this one, as binding by one donor, the mean error was +0.3, with a standard deviation of 1.9. For the 78 with this case's charges, the mean error was +2.4, with a standard deviation of 1.8. For the 23 with this ligand, the mean error was +1.3, with a standard deviation of 1.1. Too few have this ion to give an error for those.", "scatter": "Independent searches of one solute's outer waters scatter by about 6 kJ/mol, which here is a standard deviation of about 1.5 in the value.", "log₁₀ K of binding": {"ωB97M-V": 4.9, "PBE0-D3(BJ)": 6.6, "r²SCAN-D4": 5.8, "CCSD(T)": 5.5}, "agreement": "The 4 methods agree in sign, and span 1.7, or 35% of ωB97M-V's value. They share the structures and the model of the water, whose errors aren't in that spread."}, {"model": "with no outer waters", "equation": "[Ru(NH₃)₅(H₂O)]²⁺ + NH₃ ⇌ [Ru(NH₃)₆]²⁺ + H₂O", "known_error": "Against 553 binding constants that were measured, or follow from measured constants, ωB97M-V's values with no outer waters were 9.3 powers of ten off on average (185% of their mean size), with a mean error of +9.3. The other methods' average misses were: PBE0-D3(BJ) 10.0, r²SCAN-D4 10.1, LC-ωPBE-D3(BJ) 10.4, CCSD(T) 9.1 (on 188). Between like-charged cases that differ only in the ion or the ligand, the 2741 changes were off by 121% of their measured mean size, and 93% of the 1754 of a power of ten or more had the right sign. Within one oxidation state, the 2708 changes were off by 120% of their measured mean size, and 93% of the 1736 of a power of ten or more had the right sign. The check of ωB97M-V, whose marks were 2 powers of ten, 50% and 85%, was missed. For the 270 with a ligand that we class, like this one, as binding by one donor, the mean error was +6.9, with a standard deviation of 5.1. For the 78 with this case's charges, the mean error was +4.3, with a standard deviation of 3.5. For the 23 with this ligand, the mean error was +3.0, with a standard deviation of 1.5. Too few have this ion to give an error for those.", "log₁₀ K of binding": {"ωB97M-V": 6.2, "PBE0-D3(BJ)": 7.3, "r²SCAN-D4": 6.7, "LC-ωPBE-D3(BJ)": 7.1, "CCSD(T)": 6.8}, "agreement": "The 5 methods agree in sign, and span 1.1, or 18% of ωB97M-V's value. They share the structures and the model of the water, whose errors aren't in that spread.", "in_another_continuum": {"ωB97M-V in C-PCM": 5.7}}], "free_energy's_parts_kJ_per_mol": {"ωB97M-V energy in a vacuum": -56.8, "ωB97M-V SMD solvation": 5.2, "B3LYP-D4 nuclear motion, with spin and symmetry": 16.3, "total with no outer waters": -35.3, "ωB97M-V change to the model with outer waters": 7.5, "total with 12 outer waters": -27.8}, "species": [{"species": "[Ru(NH₃)₅(H₂O)]²⁺", "spin": "singlet", "spins_tried": ["singlet"], "coordination_number": 6, "shape": "octahedral", "opposite_each_other": ["H₂O and NH₃", "NH₃ and NH₃", "NH₃ and NH₃"], "bonds_to_the_centre": [{"donor": "NH₃", "B3LYP-D4_lengths_Å": [2.114, 2.147, 2.147, 2.148, 2.15], "ωB97M-V_bond_orders": [0.42, 0.36, 0.36, 0.36, 0.36]}, {"donor": "H₂O", "B3LYP-D4_lengths_Å": [2.209], "ωB97M-V_bond_orders": [0.23]}], "ωB97M-V_charges_e": {"Ru": 0.74, "NH₃, on average": 0.22, "H₂O": 0.14}, "most_positive_proton": {"on": "O", "ωB97M-V_charge_e": 0.427, "B3LYP-D4_bond_length_Å": 0.971}, "ωB97M-V_levels_eV": {"highest filled": -7.547, "lowest empty": 0.588}, "ωB97M-V_dipole_D": 2.08, "ωB97M-V_SMD_solvation_energy_kJ_per_mol": -802.2, "CCSD_T1_diagnostic": 0.0139, "B3LYP-D4_zero_point_energy_kJ_per_mol": 576.5, "symmetry_number": 4, "searched": {"relaxations by the learned potential": 440, "constitutions ranked by DFT": 6, "forms that DFT began to relax": 4}, "its_clusters_with_outer_waters": [{"hydrogen_bonds_given_to_the_outer_waters": 9, "hydrogen_bonds_taken_from_them": 1, "ωB97M-V_charge_on_them_e": 0.23, "B3LYP-D4_bonds_to_the_centre_Å": {"NH₃": [2.119, 2.143, 2.146, 2.152, 2.156], "H₂O": [2.211]}, "ωB97M-V_chemical_potential_less_that_with_no_outer_waters_kJ_per_mol": 4.6}]}, {"species": "NH₃", "spin": "singlet", "most_positive_proton": {"on": "N", "ωB97M-V_charge_e": 0.304, "B3LYP-D4_bond_length_Å": 1.023}, "ωB97M-V_most_negative_donor's_charge_e": -0.91, "ωB97M-V_levels_eV": {"highest filled": -10.225, "lowest empty": 1.528}, "ωB97M-V_dipole_D": 2.06, "ωB97M-V_SMD_solvation_energy_kJ_per_mol": -13.8, "CCSD_T1_diagnostic": 0.0081, "B3LYP-D4_zero_point_energy_kJ_per_mol": 88.7, "symmetry_number": 3, "searched": {"relaxations by the learned potential": 88, "constitutions ranked by DFT": 1, "forms that DFT began to relax": 1}, "its_clusters_with_outer_waters": [{"hydrogen_bonds_given_to_the_outer_waters": 0, "hydrogen_bonds_taken_from_them": 1, "ωB97M-V_charge_on_them_e": -0.11, "ωB97M-V_chemical_potential_less_that_with_no_outer_waters_kJ_per_mol": 13.4}, {"hydrogen_bonds_given_to_the_outer_waters": 0, "hydrogen_bonds_taken_from_them": 1, "ωB97M-V_charge_on_them_e": -0.12, "ωB97M-V_chemical_potential_less_that_with_no_outer_waters_kJ_per_mol": 7.4}, {"hydrogen_bonds_given_to_the_outer_waters": 1, "hydrogen_bonds_taken_from_them": 1, "ωB97M-V_charge_on_them_e": -0.1, "ωB97M-V_chemical_potential_less_that_with_no_outer_waters_kJ_per_mol": 12.0}]}, {"species": "[Ru(NH₃)₆]²⁺", "spin": "singlet", "spins_tried": ["singlet"], "coordination_number": 6, "shape": "octahedral", "bonds_to_the_centre": [{"donor": "NH₃", "B3LYP-D4_lengths_Å": [2.149, 2.149, 2.151, 2.152, 2.154, 2.155], "ωB97M-V_bond_orders": [0.36, 0.36, 0.36, 0.36, 0.35, 0.35]}], "ωB97M-V_charges_e": {"Ru": 0.71, "NH₃, on average": 0.22}, "most_positive_proton": {"on": "N", "ωB97M-V_charge_e": 0.323, "B3LYP-D4_bond_length_Å": 1.024}, "ωB97M-V_levels_eV": {"highest filled": -7.394, "lowest empty": 0.695}, "ωB97M-V_dipole_D": 0.16, "ωB97M-V_SMD_solvation_energy_kJ_per_mol": -780.0, "CCSD_T1_diagnostic": 0.0139, "B3LYP-D4_zero_point_energy_kJ_per_mol": 611.9, "B3LYP-D4_symmetric_stretch_of_the_bonds_to_the_centre_cm⁻¹": 417, "symmetry_number": 24, "searched": {"relaxations by the learned potential": 528, "constitutions ranked by DFT": 4, "forms that DFT began to relax": 4}, "B3LYP-D4_harmonic_wavenumbers_cm⁻¹": "13 38 56 66 79 106 156 164 167 174 177 191 205 219 222 393 396 398 408 408 416 614 616 617 680 684 687 690 694 712 719 725 727 1259 1260 1263 1268 1273 1286 1596 1597 1598 1599 1600 1600 1603 1604 1606 1609 1612 1614 3421 3424 3426 3426 3430 3430 3516 3517 3519 3521 3522 3524 3525 3526 3527 3528 3529 3530", "B3LYP-D4_atoms_Å": "Ru 0.000 0.000 0.000; N -0.802 -1.531 1.287; H -1.817 -1.641 1.202; H -0.630 -1.350 2.280; H -0.411 -2.461 1.107; N 0.795 1.537 -1.275; H 1.076 1.195 -2.200; H 0.125 2.291 -1.455; H 1.626 1.996 -0.890; N -0.789 1.505 1.323; H -1.770 1.345 1.574; H -0.759 2.451 0.930; H -0.287 1.564 2.214; N 1.830 -0.040 1.129; H 2.522 0.649 0.818; H 2.309 -0.945 1.088; H 1.688 0.149 2.126; N -1.844 0.039 -1.108; H -2.661 -0.189 -0.532; H -2.048 0.954 -1.520; H -1.869 -0.624 -1.889; N 0.783 -1.512 -1.312; H 0.056 -2.008 -1.837; H 1.428 -1.145 -2.019; H 1.306 -2.240 -0.816", "its_clusters_with_outer_waters": [{"hydrogen_bonds_given_to_the_outer_waters": 6, "hydrogen_bonds_taken_from_them": 0, "ωB97M-V_charge_on_them_e": 0.14, "B3LYP-D4_bonds_to_the_centre_Å": {"NH₃": [2.145, 2.151, 2.153, 2.154, 2.155, 2.161]}, "ωB97M-V_chemical_potential_less_that_with_no_outer_waters_kJ_per_mol": 14.0}], "the_first_cluster's_B3LYP-D4_atoms_Å": "Ru 0.000 0.000 0.000; N -0.628 -1.196 1.678; H -1.558 -1.609 1.560; H -0.673 -0.668 2.555; H -0.002 -1.985 1.867; N 0.634 1.185 -1.672; H 0.426 0.744 -2.570; H 0.202 2.111 -1.717; H 1.642 1.349 -1.679; N -0.874 1.750 0.901; H -1.828 1.936 0.579; H -0.342 2.600 0.697; H -0.927 1.697 1.922; N 1.855 0.405 1.031; H 2.375 1.218 0.679; H 2.509 -0.381 0.986; H 1.713 0.582 2.029; N -1.847 -0.449 -1.007; H -2.216 -1.370 -0.755; H -2.593 0.221 -0.796; H -1.755 -0.449 -2.029; N 0.903 -1.725 -0.919; H 1.006 -2.524 -0.287; H 0.377 -2.078 -1.723; H 1.844 -1.512 -1.268; O 3.594 -0.626 -2.073; H 4.483 -1.004 -2.000; H 3.732 0.346 -2.243; O 3.921 2.019 -2.525; H 3.212 2.381 -3.106; H 3.750 2.406 -1.633; O 1.878 2.983 -4.181; H 1.488 2.151 -4.541; H 1.189 3.353 -3.608; O 3.360 2.898 0.014; H 2.616 3.555 0.000; H 4.082 3.334 0.490; O -0.633 4.148 -2.023; H -1.357 4.401 -1.388; H -0.579 4.883 -2.654; O -2.607 4.653 -0.233; H -3.066 3.777 -0.279; H -2.239 4.698 0.663; O -2.535 2.335 -3.123; H -1.765 2.880 -2.857; H -2.166 1.487 -3.465; O -3.680 2.169 -0.683; H -3.341 2.168 -1.620; H -4.645 2.123 -0.753; O 2.258 -1.501 -4.268; H 2.756 -1.221 -3.456; H 1.630 -2.172 -3.957; O 0.862 0.608 -5.184; H 1.413 -0.166 -4.882; H 0.898 0.593 -6.152; O 1.301 4.646 -0.095; H 0.777 4.686 0.719; H 0.651 4.439 -0.808; O -1.553 -0.058 -4.082; H -2.133 -0.456 -4.749; H -0.714 0.163 -4.558"}], "run_times": ["a search by a learned potential (OrbMol-v2, with a cheap continuum), with single points by B3LYP-D4 in C-PCM water in PySCF, 2 runs (27 to 28 atoms): 154 to 190 s each on 16 vCPUs (AMD EPYC).", "relaxation of the likeliest forms by B3LYP-D4 in C-PCM water, in PySCF, 2 runs (24 to 25 atoms): 369 to 485 s each on 8 vCPUs (AMD EPYC).", "a search by a learned potential (OrbMol-v2, with a cheap continuum), with single points and forces by B3LYP-D4 in C-PCM water in PySCF, 2 runs (27 to 28 atoms): 166 to 356 s each on 16 vCPUs (AMD EPYC).", "a search by a learned potential (OrbMol-v2, with a cheap continuum), with single points by B3LYP-D4 in C-PCM water in PySCF, 2 runs (3 to 4 atoms): 18 to 19 s each on 8 vCPUs (AMD EPYC, Intel Xeon).", "relaxation of the likeliest forms by B3LYP-D4 in C-PCM water, in PySCF, 2 runs (3 to 4 atoms): 17 to 23 s each on 4 vCPUs (AMD EPYC).", "vibrations by B3LYP-D4 in C-PCM water, in PySCF, 2 runs (3 to 4 atoms): 5 to 7 s each on 4 vCPUs (AMD EPYC).", "def2-TZVPD single points in PySCF, in four functionals in SMD water, and in ωB97M-V also in C-PCM and a vacuum, 5 runs (3 to 25 atoms): 11 to 580 s each on 4 vCPUs (AMD EPYC, Intel Xeon).", "vibrations by B3LYP-D4 in C-PCM water, in PySCF, 2 runs (24 to 25 atoms): 360 to 511 s each on 16 vCPUs (AMD EPYC).", "a search of outer waters by a learned potential (OrbMol-v2, with a cheap continuum), 5 runs (40 to 61 atoms): 514 to 1,552 s each on 32 vCPUs (AMD EPYC).", "relaxation with outer waters by B3LYP-D4 in C-PCM water, in PySCF, 5 runs (40 to 61 atoms): 252 to 1,526 s each on 16 vCPUs (AMD EPYC).", "vibrations with outer waters by B3LYP-D4 in C-PCM water, in PySCF, 9 runs (40 to 61 atoms): 763 to 2,535 s each on 32 vCPUs (AMD EPYC, Intel Xeon).", "def2-TZVPD single points in PySCF, in three functionals in SMD water, 2 runs (60 to 61 atoms): 1,673 to 1,916 s each on 16 vCPUs (AMD EPYC).", "def2-TZVPD single points in PySCF, in three functionals in SMD water, 3 runs (40 atoms): 663 to 699 s each on 8 vCPUs (AMD EPYC)."]}